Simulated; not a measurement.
{"material": "MoB", "structure_type": "space group Cmcm", "space_group": "Cmcm (63)", "method": "Plane-wave PAW DFT, on a perfect, fully ordered crystal. r²SCAN, PBEsol and RPBE each relaxed it at 0 K within its space group, and searched its primitive cell for a lower electronic or magnetic state. Each keeps its own lattice. The main method is r²SCAN, whose lattice and moments any further method takes, with no such search. Spin–orbit coupling is left out unless it's named. Each film or square line is a flawless single crystal at 295 K, with the bulk's bands, and with walls that are assumed to scatter every electron diffusely. Grain boundaries, liners, surface states and confinement are left out, so the narrowest widths only show that model's limit. It's solved in the relaxation-time approximation, in which each state takes the transport time of the nearest patch of the Fermi surface in the bulk's full Boltzmann solution for scattering by phonons. A mean is over 192 evenly spread orientations, as for long grains in series.", "lab_check": "This model passed its lab check on elemental metals' films. With diffuse faces the main method differed from 16 measured rises in resistivity of thin single-crystal films, of 6 elemental metals and nearly all from one laboratory, by 39% on average (12 too low), where our limit for passing is 50%, and gave about half of the one magnet's. It differed from 12 less certain values by a factor of 1.5 on average. An earlier study of this model missed a stricter limit on more films. Lines are unchecked. No compound has a firm check.", "conventional_cell_by_method": {"r²SCAN": {"a_A": 3.147, "b_A": 8.4926, "c_A": 3.0827}, "PBEsol": {"a_A": 3.1323, "b_A": 8.4578, "c_A": 3.0695}, "RPBE": {"a_A": 3.1724, "b_A": 8.5602, "c_A": 3.1022}}, "primitive_cell_in_r²SCAN": {"vectors_A": [[1.5735, -4.2463, 0.0], [1.5735, 4.2463, 0.0], [0.0, 0.0, 3.0827]], "fractional_sites": [["Mo", 0.8556, 0.1444, 0.25], ["Mo", 0.1444, 0.8556, 0.75], ["B", 0.5598, 0.4402, 0.25], ["B", 0.4402, 0.5598, 0.75]]}, "largest_difference_from_a_fuller_solution_on_the_Cartesian_axes_at_5_to_20_nm_percent": {"r²SCAN": 2.7, "PBEsol": 2.8, "RPBE": 2.8, "r²SCAN with spin–orbit coupling": 2.5}, "widths_nm": [2, 3, 4, 5, 7, 10, 15, 20, 30, 50], "mean_resistivity_uohm_cm": {"r²SCAN": {"bulk": 12.9, "film": [31.0, 25.4, 22.5, 20.6, 18.4, 16.7, 15.4, 14.8, 14.1, 13.6], "line": [51.2, 38.6, 32.2, 28.3, 23.8, 20.4, 17.8, 16.5, 15.3, 14.3]}, "PBEsol": {"bulk": 12.5, "film": [29.9, 24.6, 21.7, 19.9, 17.8, 16.2, 14.9, 14.3, 13.7, 13.2], "line": [49.4, 37.3, 31.1, 27.3, 23.0, 19.8, 17.2, 16.0, 14.8, 13.8]}, "RPBE": {"bulk": 14.4, "film": [32.5, 26.9, 23.9, 22.0, 19.8, 18.1, 16.8, 16.1, 15.5, 15.0], "line": [52.6, 39.9, 33.5, 29.6, 25.1, 21.8, 19.2, 17.9, 16.6, 15.7]}, "r²SCAN with spin–orbit coupling": {"bulk": 13.2, "film": [31.4, 25.8, 22.8, 21.0, 18.7, 17.0, 15.7, 15.0, 14.4, 13.9], "line": [51.8, 39.1, 32.6, 28.7, 24.2, 20.8, 18.1, 16.8, 15.5, 14.6]}}, "least_and_most_of_the_orientations_tried_in_r²SCAN_uohm_cm": {"film": {"5 nm": [15.8, 29.3], "10 nm": [13.0, 22.7], "20 nm": [11.5, 19.3]}, "line": {"5 nm": [21.7, 38.0], "10 nm": [15.9, 26.8], "20 nm": [12.9, 21.3]}}, "by_top_face_in_r²SCAN_uohm_cm": {"(001), with the current along [100]": {"film": {"5 nm": 29.3, "10 nm": 22.7, "20 nm": 19.3}, "line": {"5 nm": 37.9, "10 nm": 26.8, "20 nm": 21.3}}, "(001), with the current at right angles to [100]": {"film": {"5 nm": 23.6, "10 nm": 17.8, "20 nm": 14.9}, "line": {"5 nm": 29.3, "10 nm": 20.5, "20 nm": 16.2}}, "(100), with the current along [001]": {"film": {"5 nm": 15.9, "10 nm": 13.0, "20 nm": 11.5}, "line": {"5 nm": 21.7, "10 nm": 15.9, "20 nm": 12.9}}, "(100), with the current at right angles to [001]": {"film": {"5 nm": 18.3, "10 nm": 15.3, "20 nm": 13.8}, "line": {"5 nm": 29.3, "10 nm": 20.5, "20 nm": 16.2}}, "(010), with the current along [001]": {"film": {"5 nm": 15.8, "10 nm": 13.0, "20 nm": 11.5}, "line": {"5 nm": 21.7, "10 nm": 15.9, "20 nm": 12.9}}, "(010), with the current at right angles to [001]": {"film": {"5 nm": 25.4, "10 nm": 20.7, "20 nm": 18.4}, "line": {"5 nm": 38.0, "10 nm": 26.8, "20 nm": 21.3}}, "(110), with the current along [001]": {"film": {"5 nm": 16.2, "10 nm": 13.1, "20 nm": 11.5}, "line": {"5 nm": 21.8, "10 nm": 15.9, "20 nm": 12.9}}, "(110), with the current at right angles to [001]": {"film": {"5 nm": 20.5, "10 nm": 16.6, "20 nm": 14.6}, "line": {"5 nm": 30.8, "10 nm": 21.6, "20 nm": 17.0}}, "(101), with the current along [10-1]": {"film": {"5 nm": 19.3, "10 nm": 16.2, "20 nm": 14.7}, "line": {"5 nm": 27.0, "10 nm": 19.9, "20 nm": 16.4}}, "(101), with the current at right angles to [10-1]": {"film": {"5 nm": 20.7, "10 nm": 16.5, "20 nm": 14.4}, "line": {"5 nm": 29.4, "10 nm": 20.6, "20 nm": 16.3}}, "(011), with the current along [100]": {"film": {"5 nm": 28.6, "10 nm": 22.4, "20 nm": 19.1}, "line": {"5 nm": 38.0, "10 nm": 26.8, "20 nm": 21.3}}, "(011), with the current at right angles to [100]": {"film": {"5 nm": 20.2, "10 nm": 16.2, "20 nm": 14.1}, "line": {"5 nm": 25.8, "10 nm": 18.9, "20 nm": 15.4}}, "(111), with the current along [10-1]": {"film": {"5 nm": 19.5, "10 nm": 16.3, "20 nm": 14.7}, "line": {"5 nm": 27.0, "10 nm": 19.9, "20 nm": 16.4}}, "(111), with the current at right angles to [10-1]": {"film": {"5 nm": 20.0, "10 nm": 16.3, "20 nm": 14.3}, "line": {"5 nm": 28.8, "10 nm": 20.3, "20 nm": 16.2}}}, "mean_resistivity_of_a_10_nm_line": {"range_across_methods_as_percent_of_their_mean": 9.8, "over_copper's_in_the_same_functional": {"r²SCAN": 2.52, "PBEsol": 2.46, "RPBE": 2.51, "r²SCAN with spin–orbit coupling": 2.56}}, "mean_resistivity_of_a_5_nm_line": {"range_across_methods_as_percent_of_their_mean": 8.0, "over_copper's_in_the_same_functional": {"r²SCAN": 1.95, "PBEsol": 1.9, "RPBE": 1.92, "r²SCAN with spin–orbit coupling": 1.98}}, "run_times": ["r²SCAN relaxation of the crystal, with a search for lower electronic states, in the DFT code (4 atoms): 60 s on 32 vCPUs (AMD EPYC).", "PBEsol relaxation of the crystal, with a search for lower electronic states, in the DFT code (4 atoms): 81 s on 32 vCPUs (Intel Xeon).", "RPBE relaxation of the crystal, with a search for lower electronic states, in the DFT code (4 atoms): 87 s on 32 vCPUs (Intel Xeon).", "r²SCAN phonons and phonon-limited resistivity, in the DFT code (4 atoms): 1,848 s on 32 vCPUs (AMD EPYC 9755).", "PBEsol phonons and phonon-limited resistivity, in the DFT code (4 atoms): 983 s on 32 vCPUs (Intel Xeon).", "RPBE phonons and phonon-limited resistivity, in the DFT code (4 atoms): 564 s on 32 vCPUs (AMD EPYC).", "r²SCAN with spin–orbit coupling phonons and phonon-limited resistivity, in the DFT code (4 atoms): 7,849 s on 32 vCPUs (Intel Xeon)."]}